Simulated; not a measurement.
{"formula": "C11H11F2NO3", "space_group": "P2_1", "property": "relaxed structure and formation energy", "method": {"name": "r²SCAN+rVV10", "program": "dft", "known_error": "On molecular and organic crystals with hydrogen in our tests, none with a Hubbard U, it put 14 formation energies 0.1 eV per atom below their measured enthalpies, and made volumes 5% too small, on average. Its competing phases and elements may have used any of our builds. Put on one zero, their energies agreed within 0.13 meV per atom in nine of ten, but about one magnetic run in fifty ended in another state."}, "notes": ["The hull is built from a list of measured and predicted phases of these elements, in the same method. Most of those were relaxed by a learned potential and then loosely by DFT, which in a few left the potential's cell as it was.", "The formation energy leaves out zero-point energy, which matters with so much hydrogen, and in our tests those of compounds rich in N–H bonds lay 0.06 to 0.19 eV per atom below their measured enthalpies.", "The cohesive energy is relative to free atoms, and not to free molecules.", "An organic compound can lie far above the hull and still keep, since its bonds change only over high barriers.", "The groups are judged by their atoms' distances, and leave out bonds to metals.", "A label such as C1 counts that element's sites, in the structure's order.", "The formation energy is relative to graphite, H₂ molecules, O₂ molecules, N₂ molecules and F₂ molecules.", "Our list of phases has no other structure of this formula, so none was compared.", "In a crystal of molecules, the gap in r²SCAN+rVV10 was typically 35 to 45% narrower than by G₀W₀ in our tests."], "values": {"formation_energy_eV_per_atom": -0.454, "energy_above_hull_meV_per_atom": 227, "cohesive_energy_eV_per_atom": 4.94, "band_gap_eV": 4.14, "gap_is_direct": true, "least_direct_gap_eV": 4.14, "density_g_per_cm3": 1.55, "volume_Å3_per_atom": 9.33, "magnetic_order": "none", "covalent_groups_of_non_metals_per_formula_unit": {"C11H11F2NO3": 1}, "dimensions_of_bonding": 0, "is_polar": true, "nearest_neighbours_Å": {"H–N": 1.02, "H–O": 1.06, "C–H": 1.08, "C–O": 1.22, "C–F": 1.36, "C–C": 1.39}, "neighbours": {"C1 and C8": "3 C at 1.39 to 1.50 Å", "C2": "2 F at 1.36 and 1.37 Å and 2 C at 1.50 and 1.55 Å", "C3": "2 O at 1.22 and 1.30 Å (126° apart) and 1 C at 1.55 Å", "C4, C5 and C7": "1 H at 1.08 Å and 2 C at 1.39 to 1.40 Å (C–C–C 120 to 121°)", "C6": "2 C at 1.39 and 1.40 Å and 1 N at 1.42 Å", "C9": "1 O at 1.25 Å, 1 N at 1.35 Å and 1 C at 1.49 Å", "C10 and C11": "3 H at 1.09 Å and 1 C at 1.49 to 1.50 Å", "H1": "1 O at 1.06 Å, facing 1 O at 1.42 Å (O–H···O 172°)", "H2, H3, H4, H5, H6, H7, H8, H9 and H11": "1 C at 1.08 to 1.09 Å", "H10": "1 N at 1.02 Å, facing 1 O at 1.86 Å (N–H···O 160°)", "O1 and O3": "1 C at 1.22 to 1.25 Å", "O2": "1 H at 1.06 Å and 1 C at 1.30 Å", "N": "1 H at 1.02 Å and 2 C at 1.35 and 1.42 Å (C–N–C 122°)", "F1 and F2": "1 C at 1.36 to 1.37 Å"}, "lowest_mixture_of_other_formulas": [{"formula": "C", "share_of_atoms": 0.393}, {"formula": "H2O", "space_group": "R-3", "share_of_atoms": 0.321, "formation_energy_eV_per_atom": -1.067, "structure_is_from": "the Materials Project"}, {"formula": "NH4HF2", "space_group": "Pmna", "share_of_atoms": 0.286, "formation_energy_eV_per_atom": -1.183, "structure_is_from": "the Materials Project"}], "energy_above_that_mixture_meV_per_atom": 227}, "structure": {"cell": {"a": 4.77, "b": 8.276, "c": 13.244, "beta": 89.2}, "sites": [["C", "2a", 0.0248, 0, 0.2003], ["C", "2a", 0.0685, 0.1795, 0.2051], ["C", "2a", 0.0285, 0.7495, 0.6919], ["C", "2a", 0.0773, 0.1706, 0.7972], ["C", "2a", 0.0955, 0.7382, 0.2747], ["C", "2a", 0.1446, 0.9036, 0.2747], ["C", "2a", 0.1455, 0.4306, 0.8724], ["C", "2a", 0.2015, 0.2653, 0.8715], ["C", "2a", 0.2173, 0.971, 0.4501], ["C", "2a", 0.394, 0.1898, 0.9465], ["C", "2a", 0.3872, 0.0582, 0.5266], ["H", "2a", 0.0691, 0.3834, 0.4208], ["H", "2a", 0.1177, 0.0418, 0.7958], ["H", "2a", 0.1911, 0.6633, 0.3317], ["H", "2a", 0.2415, 0.5074, 0.9284], ["H", "2a", 0.2624, 0.1596, 0.5554], ["H", "2a", 0.2877, 0.0932, 0.9884], ["H", "2a", 0.4703, 0.2778, 0.0008], ["H", "2a", 0.425, 0.6359, 0.0924], ["H", "2a", 0.4263, 0.9759, 0.5892], ["H", "2a", 0.476, 0.0444, 0.3357], ["H", "2a", 0.4162, 0.6034, 0.5047], ["O", "2a", -0.0034, 0.899, 0.4746], ["O", "2a", 0.1369, 0.3576, 0.3458], ["O", "2a", 0.2476, 0.7025, 0.6538], ["N", "2a", 0.3033, 0.9759, 0.353], ["F", "2a", 0.0815, 0.7576, 0.8676], ["F", "2a", 0.343, 0.2178, 0.1871]], "relaxed_in": "r²SCAN+rVV10", "before_relaxation": {"source": "a measured one from the Crystallography Open Database", "space_group": "P2_1", "cell": {"a": 4.917, "b": 8.398, "c": 13.549, "beta": 91.21}, "sites": [["C", "2a", 0.0044, 0, 0.2065], ["C", "2a", 0.0365, 0.1775, 0.213], ["C", "2a", 0.0505, 0.7454, 0.6871], ["C", "2a", 0.0642, 0.1731, 0.7989], ["C", "2a", 0.102, 0.7413, 0.2732], ["C", "2a", 0.135, 0.9041, 0.277], ["C", "2a", 0.1606, 0.4303, 0.866], ["C", "2a", 0.1997, 0.2663, 0.8694], ["C", "2a", 0.2157, 0.969, 0.45], ["C", "2a", 0.3875, 0.1914, 0.9455], ["C", "2a", 0.3888, 0.0528, 0.5256], ["H", "2a", 0.0601, 0.3764, 0.4074], ["H", "2a", 0.0862, 0.0608, 0.8003], ["H", "2a", 0.1936, 0.6755, 0.3203], ["H", "2a", 0.2484, 0.4958, 0.9141], ["H", "2a", 0.2873, 0.1425, 0.5529], ["H", "2a", 0.3131, 0.0885, 0.9659], ["H", "2a", 0.4044, 0.2617, 0.003], ["H", "2a", 0.433, 0.6753, 0.0829], ["H", "2a", 0.4387, 0.9785, 0.5787], ["H", "2a", 0.443, 0.0409, 0.342], ["H", "2a", 0.4459, 0.5926, 0.5052], ["O", "2a", 0.0052, 0.8971, 0.4726], ["O", "2a", 0.1124, 0.3516, 0.3508], ["O", "2a", 0.2595, 0.6976, 0.6516], ["N", "2a", 0.2921, 0.9768, 0.3553], ["F", "2a", 0.1191, 0.7529, 0.858], ["F", "2a", 0.299, 0.2202, 0.1945]]}}, "measured": ["Measured at 120 K: a = 4.917 Å, b = 8.398 Å, c = 13.549 Å and β = 91.21° (Boechat et al., Acta Crystallographica C, 2005; COD 2014827). The relaxed volume is 6.5% smaller. In the measured cell, the relaxed fractional coordinates put every atom but H within 0.25 Å of its measured place, and every H within 0.37 Å. A measured place of H is often rough, above all where it was found with X-rays, which hardly see H and put it too near the atom that it is bonded to."], "notes_on_the_results": {"notes": ["DFT reaches this structure both by itself and after a learned potential has taken the relaxation's first steps. No distortion of lower symmetry was looked for, except any that an order of spins or orbitals brings, so the crystal may be unstable against one.", "Its volume ends 7% smaller than in the measured structure from which it began. The calculation leaves out thermal and zero-point expansion.", "The strongest bonds, judged by their lengths, form separate C₁₁H₁₁O₃NF₂ groups, and the shortest contact between those is H–O at 1.42 Å. Between atoms other than H it is O–O at 2.48 Å.", "No moments survive from a start with parallel spins.", "The band gap is direct, at the zone-boundary point k = (0.5, 0, 0). The conduction bands are as low at a point near k = (0.45, 0, −0.2), to within 0.01 eV. Here k is in the reciprocal axes of the conventional cell."]}, "run_times": {"relaxation_and_ground_state": ["The learned potential PET-MAD, first guess at the structure, which DFT may not use (56 atoms): 39 s on 4 vCPUs (AMD EPYC).", "r²SCAN+rVV10 single point, 2 runs (56 atoms, 20 k-points, spin-polarised): 11 to 20 s each on 16 vCPUs (AMD EPYC).", "r²SCAN+rVV10 relaxation, 5 runs (56 atoms): from 14 s (24 k-points, 2 steps) to 46 s (20 k-points, 15 steps) on 16 vCPUs (AMD EPYC), summing to 2.2 min.", "r²SCAN+rVV10 single point with band energies, 3 runs (56 atoms, 24 k-points): from 13 s (bands at 10 k-points) to 26 s (bands at 52 k-points) on 16 vCPUs (AMD EPYC), summing to 62 s.", "Together these used 63 vCPU-minutes."]}}